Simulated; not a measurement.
{"formula": "NiPt2Zn", "space_group": "P4/mmm", "property": "relaxed structure and formation energy", "method": {"name": "r²SCAN", "program": "our DFT code", "known_error": "On magnetic metals in our tests, it missed measured formation enthalpies by 0.08 eV per atom and volumes by 2% on average. Its competing phases and elements may have used any of our builds. Put on one zero, their energies agreed within 0.13 meV per atom in nine of ten, but about one magnetic run in fifty ended in another state."}, "notes": ["A learned potential took the relaxation's first steps, and DFT finished it. No distortion of lower symmetry was looked for, except any that an order of spins or orbitals brings, so the crystal may be unstable against one.", "The values with spin–orbit coupling rest on a further run, with no atom moved and the spins started along c. All the others leave it out. In our tests on six compounds, our DFT code and VASP differed by 0.01 eV per atom on average in the coupling's effect on the formation energy.", "The hull is built from a list of measured and predicted phases of these elements, in the same method. Most of those were relaxed by a learned potential and then loosely by DFT, which in a few left the potential's cell as it was.", "In our tests the cohesive energies of 22 transition metals missed by 0.4 eV per atom on average, and a compound carries its elements' errors in proportion.", "The states at the Fermi level are averaged over about 0.1 eV.", "The formation energy is relative to ferromagnetic fcc Ni, fcc Pt and hcp Zn.", "r²SCAN can give a metal moments that are too large, or that the real one lacks, and can choose the wrong order."], "structure": {"cell": {"a": 3.922, "c": 3.544}, "sites": [["Ni", "1a", 0, 0, 0], ["Pt", "2e", 0, 0.5, 0.5], ["Zn", "1c", 0.5, 0.5, 0]], "relaxed_in": "r²SCAN", "before_relaxation": {"source": "a calculated one from the Alexandria database", "space_group": "P4/mmm", "cell": {"a": 3.951, "c": 3.592}, "sites": [["Ni", "1a", 0, 0, 0], ["Pt", "2e", 0, 0.5, 0.5], ["Zn", "1c", 0.5, 0.5, 0]]}}, "values": {"formation_energy_eV_per_atom": -0.364, "energy_above_hull_meV_per_atom": 18, "cohesive_energy_eV_per_atom": 4.74, "band_gap_eV": 0.0, "states_at_fermi_level_per_eV_per_atom": 0.54, "unenhanced_sommerfeld_coefficient_mJ_per_K2_per_mol_of_atoms": 1.27, "density_g_per_cm3": 15.66, "volume_Å3_per_atom": 13.63, "magnetic_order": "ferromagnetic", "kind_of_order_is_decided_in_this_method": true, "net_moment_μB_per_formula_unit": 1.22, "formation_energy_with_spin_orbit_eV_per_atom": -0.345, "band_gap_with_spin_orbit_eV": 0.0, "states_at_fermi_level_with_spin_orbit_per_eV_per_atom": 0.54, "dimensions_of_bonding": 3, "is_polar": false, "nearest_neighbours_Å": {"Ni–Pt": 2.64, "Pt–Zn": 2.64}, "neighbours": {"Ni": "8 Pt at 2.64 Å and 4 Zn at 2.77 Å [cuboctahedron]", "Pt": "4 Ni at 2.64 Å, 4 Zn at 2.64 Å and 4 Pt at 2.77 Å [cuboctahedron]", "Zn": "8 Pt at 2.64 Å and 4 Ni at 2.77 Å [cuboctahedron]"}, "shortest_distances_of_other_pairs_Å": {"Ni–Ni": 3.54, "Zn–Zn": 3.54}, "lowest_mixture_of_other_formulas": [{"formula": "NiPt", "space_group": "P4/mmm", "share_of_atoms": 0.5, "formation_energy_eV_per_atom": -0.132, "structure_is_from": "the Materials Project"}, {"formula": "PtZn", "space_group": "P4/mmm", "share_of_atoms": 0.5, "formation_energy_eV_per_atom": -0.632, "structure_is_from": "the Materials Project"}], "energy_above_that_mixture_meV_per_atom": 18}, "notes_on_the_results": {"notes": ["Another structure of this formula, one from Alexandria in space group Cmmm, lies 12 meV per atom below the crystal. That structure has a formation energy of −0.376 eV per atom and 13.6 Å³ per atom, and is listed with 4 atoms in its primitive cell. On its own mesh of k-points, that structure's gap is zero in r²SCAN."]}, "run_times": {"relaxation_and_ground_state": ["The learned potential PET-OMat, first guess at the structure, which DFT may not use (4 atoms): 9 s on 4 vCPUs (AMD EPYC).", "Our DFT code, r²SCAN single point, 16 runs: from 6 s (4 atoms, 588 k-points, light settings) to 38 s (8 atoms, 810 k-points, spin-polarised) on 4 vCPUs (Intel Xeon), summing to 5.1 min.", "Our DFT code, r²SCAN single point, 3 runs (16 atoms, spin-polarised): from 18 s (150 k-points, light settings) to 44 s (972 k-points) on 16 vCPUs (Intel Xeon), summing to 91 s.", "Our DFT code, r²SCAN relaxation (4 atoms, 686 k-points, spin-polarised, 5 steps): 18 s on 4 vCPUs (Intel Xeon).", "Our DFT code, r²SCAN relaxation, 3 runs (spin-polarised): from 21 s (4 atoms, 3,888 k-points, 5 steps) to 1.9 min (16 atoms, 972 k-points, 4 steps) on 16 vCPUs (Intel Xeon), summing to 2.6 min.", "Our DFT code, r²SCAN single point with band energies (4 atoms, 3,888 k-points, bands at 354 k-points, spin-polarised): 25 s on 16 vCPUs (Intel Xeon).", "Our DFT code, r²SCAN single point with density of states (4 atoms, 2,662 k-points, spin-polarised): 66 s on 4 vCPUs (Intel Xeon).", "Our DFT code, r²SCAN+SOC single point with density of states (4 atoms, 2,662 k-points): 32 s on 16 vCPUs (Intel Xeon).", "Together these used 1.8 vCPU-hours."]}}